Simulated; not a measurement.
{"title": "The resistivity that dilute S adds to NiAl", "method": "Plane-wave PAW DFT in our DFT code, at 570 eV with a Fermi–Dirac smearing of 0.1 eV. In a small cell of 64 sites, r²SCAN relaxed each defect from one or more shaken starts with no symmetry, and the lowest end was searched for lower electronic and magnetic states in each functional but LAK, which is run without spin, and only where r²SCAN finds no moment. A moment that gains under 0.01 eV is dropped. That form, and up to two within 0.2 eV of it, were then relaxed with their symmetry held in a large cell of 216 sites at the crystal's own lattice, which chose between them. The resistivity is that of a lone defect in the infinite metal, to all orders in the large cell's self-consistent potential (on 3×3×3 k-points), and is averaged over its equivalent sites and orientations. One at.% is one defect for each 100 of the crystal's atoms. PBEsol, RPBE and LAK take the same structure, scaled to their own volume of the crystal. It's the cold, dilute limit, with no phonons, clusters or Kondo effect, and with no spin–orbit coupling unless that is named.", "our tests": "In our r²SCAN tests on about ten symmetric defects in six good metals, a denser mesh or a smearing of 0.04 eV changed the resistivity by at most 2%, and a cell of half the size by at most 4% (or 5% for one very weak scatterer). On 28 impurities' places, about twice as many fresh starts of the same kinds found nothing lower by more than about 0.01 eV, but other kinds of start often did. The functionals' spread is no bound on the error. Every guest between the sites also had a separate search, which began with it in a host atom's place. That found a lower form for about one in twelve, all in compounds, and their records give that form or tell of it. About half of all the guests between the sites also had a wider search in VASP, which led to a form lower than ours for about 4% of them, so some of the rest probably have one too. Where H, B, C, N, O, F, P, S, Cl or Ar stands for a host atom, it was also searched from farther off that site. That found a lower form or pair at about one site in five, as their records say. Other guests had that search only in a few roomy hosts. About 600 of the searched sites also had a wider search in VASP, which led to a still lower form or pair at about 4% of them, so some of the rest probably have one too.", "lab check": "This method passed its lab check on elemental metals. The main method differed from the measured residual resistivities of 67 solutes and vacancies, in 12 elemental metals, by 30% on average, where our limit for passing is 35%. The 6 vacancies were off by a factor of 1.6 on average (5 too high), and the 12 solutes in cobalt by a factor of 1.6 on average (11 too low). The worst was a magnetic solute, too low by a factor of 4.9 in r²SCAN, but within a quarter in three other functionals. The main method differed from 6 less certain values, among them Ru's only two, by a factor of 2.3 on average. We found no measurement for Rh, Ir or a compound.", "host": {"formula": "NiAl", "structure": "CsCl type", "space group": "Pm-3m (221)", "a, b and c in r²SCAN, Å": [2.864, 2.864, 2.864]}, "defects": [{"defect": "S between the sites", "the added resistivity in the dilute limit, in µΩ·cm per at.%, as a mean over directions": {"r²SCAN": 13.7, "PBEsol": 13.4, "RPBE": 13.5, "LAK": 14.2}, "the methods' range, as % of their mean": 6, "that resistivity from the small cell, in r²SCAN": {"relaxed": 13.3}, "the relaxed defect, in r²SCAN": {"nearest atoms' distances from it, Å (and those of their sites in the perfect crystal)": ["2 Ni at 2.08 (1.72)", "2 Al at 2.11 (1.51)", "2 Ni at 2.35 (2.38)"], "largest move of a host atom, Å": 0.61, "swelling of the crystal at a fixed number of sites, Å³, from the stress": 24.7}, "search": {"starts": 4, "of which ended in this form": 4}, "doubts": ["Some of these results are doubtful; see the notes after them."], "notes_on_the_results": {"doubts": ["Its r²SCAN energy of formation is about 0.3 eV lower than in the small cell, and so may not have converged."]}}, {"defect": "S on the Ni site", "the added resistivity in the dilute limit, in µΩ·cm per at.%, as a mean over directions": {"r²SCAN": 12.8, "PBEsol": 12.6, "RPBE": 12.8, "LAK": 13.1}, "the methods' range, as % of their mean": 4, "that resistivity from the small cell, in r²SCAN": {"relaxed": 13.2, "with the host's atoms left on their sites": 12.2}, "the relaxed defect, in r²SCAN": {"nearest atoms' distances from it, Å (and those of their sites in the perfect crystal)": ["8 Al at 2.55 (2.48)", "6 Ni at 2.94 (2.86)"], "largest move of a host atom, Å": 0.08, "swelling of the crystal at a fixed number of sites, Å³, from the stress": 7.2, "Bader charge, e": -1.77, "host atoms' median Bader charges, e": {"Ni": -1.95, "Al": 1.94}}, "search": {"starts": 2, "of which ended in this form": 2}}, {"defect": "S on the Al site", "the added resistivity in the dilute limit, in µΩ·cm per at.%, as a mean over directions": {"r²SCAN": 7.35, "PBEsol": 7.4, "RPBE": 7.92, "LAK": 7.49}, "the methods' range, as % of their mean": 8, "that resistivity from the small cell, in r²SCAN": {"relaxed": 7.94, "with the host's atoms left on their sites": 8.43}, "the relaxed defect, in r²SCAN": {"nearest atoms' distances from it, Å (and those of their sites in the perfect crystal)": ["8 Ni at 2.43 (2.48)", "6 Al at 2.93 (2.86)"], "largest move of a host atom, Å": 0.07, "swelling of the crystal at a fixed number of sites, Å³, from the stress": 0.9, "Bader charge, e": -0.77, "host atoms' median Bader charges, e": {"Ni": -1.94, "Al": 1.94}}, "search": {"starts": 2, "of which ended in this form": 1, "next lowest ends, in r²SCAN": [{"eV higher, in the large cell": 0.0, "nearest atoms": {"Ni": 8, "Al": 2}, "shortest distance, Å": 2.33}]}, "doubts": ["Some of these results are doubtful; see the notes after them."], "notes_on_the_results": {"doubts": ["Another form lies within 0.04 eV, and may be the real one."]}}], "where it sits": {"about": "Each place's energy over the lowest one's, in eV, with any host atom that it replaces returned to the crystal. Vibrations are left out, and this doesn't say how much dissolves. The energies depend on the host's chemical potentials, and are given at the two outer bounds, where one of its own point defects costs nothing. A compound that forms a second phase first can stop an eV or more short of either. A functional is left out if those defects lack it, or if in it they would form by themselves. A place that is lowest at both bounds is lowest at any composition, and otherwise these don't settle it.", "at the bound that is rich in Ni": {"between the sites": {"r²SCAN": 2.69, "PBEsol": 2.69, "RPBE": 2.29}, "on the Ni site": {"r²SCAN": 1.17, "PBEsol": 1.13, "RPBE": 0.9}, "on the Al site": {"r²SCAN": 0.0, "PBEsol": 0.0, "RPBE": 0.0}}, "at the bound that is rich in Al": {"between the sites": {"r²SCAN": 2.55, "PBEsol": 2.56, "RPBE": 2.29}, "on the Ni site": {"r²SCAN": 0.0, "PBEsol": 0.0, "RPBE": 0.0}, "on the Al site": {"r²SCAN": 0.88, "PBEsol": 0.86, "RPBE": 0.92}}, "halfway between those": {"between the sites": {"r²SCAN": 2.18, "PBEsol": 2.19, "RPBE": 1.84}, "on the Ni site": {"r²SCAN": 0.14, "PBEsol": 0.14, "RPBE": 0.0}, "on the Al site": {"r²SCAN": 0.0, "PBEsol": 0.0, "RPBE": 0.01}}}, "series": ["The resistivity of S between the sites in conductors for wiring", "The resistivity of foreign atoms between the sites of NiAl", "The resistivity of S in place of an atom in conductors for wiring", "The resistivity of foreign atoms on the Ni site of NiAl", "The resistivity of foreign atoms on the Al site of NiAl"], "structures, in r²SCAN": {"crystal": {"primitive vectors, Å": [[2.864, 0.0, 0.0], [0.0, 2.864, 0.0], [0.0, 0.0, 2.864]], "atoms, Å": ["Ni 0 0 0", "Al 1.432 1.432 1.432"], "supercell, in primitive vectors": [[3, 3, 3], [-3, 3, -3], [-3, -3, 3]]}, "S between the sites": {"place in the crystal, Å": [0.0, 0.958, 1.432], "nearest atoms, from there": ["S 0 0 0", "Ni 0 -1.095 -1.765", "Ni 0 -1.095 1.765", "Al -2.013 0.647 0", "Al 2.013 0.647 0", "Ni 0 1.894 -1.389", "Ni 0 1.894 1.389", "Al 1.478 -2.368 0", "Al -1.478 -2.368 0", "Al -1.505 0.476 2.897", "Al 1.505 0.476 2.897", "Al 1.505 0.476 -2.897", "Al -1.505 0.476 -2.897", "Ni 2.988 -0.98 -1.447", "Ni 2.988 -0.98 1.447", "Ni -2.988 -0.98 -1.447", "Ni -2.988 -0.98 1.447", "Al -1.487 3.346 0", "Al 1.487 3.346 0", "Ni 2.99 1.971 -1.557", "Ni -2.99 1.971 -1.557", "Ni -2.99 1.971 1.557", "Ni 2.99 1.971 1.557", "Ni 0 -3.764 1.424", "Ni 0 -3.764 -1.424"]}, "S on the Ni site": {"place in the crystal, Å": [0.0, 0.0, 0.0], "nearest atoms, from there": ["S 0 0 0", "Al 1.474 -1.474 -1.474", "Al -1.474 1.474 1.474", "Al 1.474 1.474 1.474", "Al 1.474 1.474 -1.474", "Al 1.474 -1.474 1.474", "Al -1.474 -1.474 -1.474", "Al -1.474 -1.474 1.474", "Al -1.474 1.474 -1.474", "Ni 2.944 0 0", "Ni -2.944 0 0", "Ni 0 0 2.944", "Ni 0 0 -2.944", "Ni 0 2.944 0", "Ni 0 -2.944 0", "Ni 0 2.839 -2.839", "Ni 0 -2.839 2.839", "Ni 0 -2.839 -2.839", "Ni 2.839 2.839 0", "Ni 2.839 -2.839 0", "Ni 2.839 0 2.839", "Ni 2.839 0 -2.839", "Ni -2.839 0 2.839", "Ni -2.839 2.839 0", "Ni 0 2.839 2.839", "Ni -2.839 -2.839 0", "Ni -2.839 0 -2.839"]}, "S on the Al site": {"place in the crystal, Å": [1.432, 1.432, 1.432], "nearest atoms, from there": ["S 0 0 0", "Ni 1.402 -1.402 -1.402", "Ni 1.402 1.402 -1.402", "Ni 1.402 -1.402 1.402", "Ni -1.402 -1.402 -1.402", "Ni -1.402 -1.402 1.402", "Ni -1.402 1.402 -1.402", "Ni -1.402 1.402 1.402", "Ni 1.402 1.402 1.402", "Al 2.932 0 0", "Al -2.932 0 0", "Al 0 0 2.932", "Al 0 0 -2.932", "Al 0 2.932 0", "Al 0 -2.932 0", "Al 0 2.858 -2.858", "Al 0 -2.858 2.858", "Al 0 -2.858 -2.858", "Al 2.858 2.858 0", "Al 2.858 -2.858 0", "Al 2.858 0 2.858", "Al 2.858 0 -2.858", "Al -2.858 0 2.858", "Al -2.858 2.858 0", "Al 0 2.858 2.858", "Al -2.858 -2.858 0", "Al -2.858 0 -2.858"]}}, "run_times": ["r²SCAN relaxation of the perfect crystal in our DFT code (2 atoms): 6 s on 8 vCPUs (AMD EPYC).", "r²SCAN relaxations from several starts, without symmetry, in our DFT code, 3 runs (64 to 65 atoms): 571 to 1,455 s each on 16 vCPUs (AMD EPYC, AMD EPYC 9755, Intel Xeon 6975P-C).", "r²SCAN search for lower electronic states in our DFT code, 3 runs (64 to 65 atoms): 218 to 843 s each on 16 vCPUs (Intel Xeon).", "PBEsol stresses of the perfect crystal, for its volume, in our DFT code (2 atoms): 8 s on 8 vCPUs (AMD EPYC).", "PBEsol search for lower electronic states in our DFT code, 3 runs (64 to 65 atoms): 107 to 253 s each on 16 vCPUs (AMD EPYC, Intel Xeon 6975P-C).", "RPBE stresses of the perfect crystal, for its volume, in our DFT code (2 atoms): 9 s on 8 vCPUs (AMD EPYC).", "RPBE search for lower electronic states in our DFT code, 3 runs (64 to 65 atoms): 146 to 256 s each on 16 vCPUs (AMD EPYC, Intel Xeon).", "r²SCAN relaxation in our DFT code, 4 runs (216 to 217 atoms): 54 to 1,678 s each on 16 vCPUs (AMD EPYC, Intel Xeon).", "r²SCAN residual resistivity in our DFT code, 8 runs (64 to 217 atoms): 25 to 788 s each on 16 vCPUs (AMD EPYC, AMD EPYC 9755, Intel Xeon 6975P-C).", "PBEsol residual resistivity in our DFT code, 3 runs (216 to 217 atoms): 288 to 485 s each on 16 vCPUs (Intel Xeon, Intel Xeon Platinum 8488C).", "RPBE residual resistivity in our DFT code, 3 runs (216 to 217 atoms): 232 to 323 s each on 16 vCPUs (AMD EPYC, Intel Xeon, Intel Xeon 6975P-C).", "LAK stresses of the perfect crystal, for its volume, in our DFT code (2 atoms): 10 s on 8 vCPUs (AMD EPYC).", "LAK residual resistivity in our DFT code, 3 runs (216 to 217 atoms): 215 to 1,306 s each on 16 vCPUs (AMD EPYC, Intel Xeon, Intel Xeon 6975P-C).", "r²SCAN single point on the perfect supercell in our DFT code, 2 runs (64 to 216 atoms): 8 to 15 s each on 16 vCPUs (AMD EPYC).", "PBEsol single point on the perfect supercell in our DFT code (216 atoms): 15 s on 16 vCPUs (AMD EPYC).", "RPBE single point on the perfect supercell in our DFT code (216 atoms): 14 s on 16 vCPUs (AMD EPYC).", "r²SCAN stresses of the perfect crystal, for its volume, in our DFT code (2 atoms): 9 s on 8 vCPUs (AMD EPYC)."]}